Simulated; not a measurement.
{"formula": "YMg4Ga2", "space_group": "Cmmm", "property": "relaxed structure and formation energy", "method": {"name": "r²SCAN", "program": "dft", "known_error": "On alloys and other crystals with few anions or none in our tests, it missed measured formation enthalpies by 0.05 eV per atom and volumes by 1.5% on average. Its competing phases and elements may have used any of our builds. Put on one zero, their energies agreed within 0.13 meV per atom in nine of ten, but about one magnetic run in fifty ended in another state."}, "notes": ["A learned potential took the relaxation's first steps, and DFT finished it. No distortion of lower symmetry was looked for, except any that an order of spins or orbitals brings, so the crystal may be unstable against one.", "The hull is built from a list of measured and predicted phases of these elements, in the same method. Most of those were relaxed by a learned potential and then loosely by DFT, which in a few left the potential's cell as it was.", "In our tests the cohesive energies of 22 transition metals missed by 0.4 eV per atom on average, and a compound carries its elements' errors in proportion.", "The states at the Fermi level are averaged over about 0.1 eV.", "A label such as Mg1 counts that element's sites, in the structure's order.", "The formation energy is relative to hcp Y (ferromagnetic in r²SCAN, unlike the real metal; the moments lower that metal by about 40 meV per Y atom), hcp Mg and α-Ga.", "Our list of phases has no other structure of this formula, so none was compared."], "structure": {"cell": {"a": 4.315, "b": 16.396, "c": 4.271}, "sites": [["Y", "2a", 0, 0, 0], ["Mg", "4i", 0, 0.3218, 0], ["Mg", "4j", 0, 0.1758, 0.5], ["Ga", "4j", 0, 0.4268, 0.5]], "relaxed_in": "r²SCAN", "before_relaxation": {"source": "a calculated one from the Alexandria database", "space_group": "Cmmm", "cell": {"a": 4.345, "b": 16.383, "c": 4.307}, "sites": [["Y", "2a", 0, 0, 0], ["Mg", "4i", 0, 0.3215, 0], ["Mg", "4j", 0, 0.1766, 0.5], ["Ga", "4j", 0, 0.4259, 0.5]]}}, "values": {"formation_energy_eV_per_atom": -0.303, "energy_above_hull_meV_per_atom": 28, "cohesive_energy_eV_per_atom": 2.68, "band_gap_eV": 0.0, "states_at_fermi_level_per_eV_per_atom": 0.37, "unenhanced_sommerfeld_coefficient_mJ_per_K2_per_mol_of_atoms": 0.87, "density_g_per_cm3": 3.58, "volume_Å3_per_atom": 21.58, "magnetic_order": "none", "dimensions_of_bonding": 3, "is_polar": false, "nearest_neighbours_Å": {"Ga–Ga": 2.4, "Mg–Ga": 2.74, "Y–Ga": 3.26}, "neighbours": {"Y": "8 Ga at 3.26 Å and 8 Mg (4 at 3.59 and 4 at 3.63 Å)", "Mg1": "2 Ga at 2.74 Å (102° apart), 8 Mg (4 at 3.04, 2 at 3.19 and 2 at 3.21 Å) and 2 Y at 3.63 Å [cuboctahedron]", "Mg2": "2 Ga at 2.74 Å (104° apart), 8 Mg (4 at 3.04, 2 at 3.21 and 2 at 3.25 Å) and 2 Y at 3.59 Å", "Ga": "1 Ga at 2.40 Å, 4 Mg at 2.74 Å and 4 Y at 3.26 Å"}, "lowest_mixture_of_other_formulas": [{"formula": "Mg", "share_of_atoms": 0.571}, {"formula": "YGa2", "space_group": "P6/mmm", "share_of_atoms": 0.429, "formation_energy_eV_per_atom": -0.773, "structure_is_from": "the Materials Project"}], "energy_above_that_mixture_meV_per_atom": 28}, "notes_on_the_results": {"notes": ["The relaxed crystal is itself among the listed phases, one from Alexandria.", "No lower state came from starting with parallel or opposed spins."]}, "run_times": {"relaxation_and_ground_state": ["The learned potential PET-MAD, first guess at the structure, which DFT may not use (7 atoms): 10 s on 4 vCPUs (Intel Xeon).", "r²SCAN single point, 8 runs: from 6 s (7 atoms, 216 k-points, light settings) to 21 s (14 atoms, 108 k-points, spin-polarised, light settings) on 4 vCPUs (AMD EPYC), summing to 94 s.", "r²SCAN single point, 3 runs (14 atoms, spin-polarised, light settings): from 9 s (144 k-points) to 15 s (112 k-points) on 16 vCPUs (AMD EPYC), summing to 35 s.", "r²SCAN relaxation (7 atoms, 280 k-points, 5 steps): 9 s on 16 vCPUs (AMD EPYC).", "r²SCAN single point with band energies (7 atoms, 320 k-points, bands at 262 k-points): 7 s on 16 vCPUs (AMD EPYC).", "Together these used 21 vCPU-minutes."]}}